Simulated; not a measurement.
{"formula": "Ca4Bi2O", "space_group": "I4/mmm", "property": "Seebeck coefficient against doping and temperature", "of": {"carriers": "holes"}, "method": {"name": "Boltzmann equation at a constant relaxation time, on r²SCAN's bands with spin–orbit coupling and without rVV10", "program": "The DFT code and BoltzTraP2 26.3.1", "known_error": "In our tests on 18 doped crystals with gaps under 1 eV in r²SCAN, it missed 76 measured coefficients by 24 μV/K in the median, and nine in ten by under 100. Our checks add no k-points between the lines that a note describes, so a value can occasionally be off by several times what they show, above all where many bands cross near an edge, as in a supercell."}, "notes": ["Each mass is that of one parabolic band with as many holes and the same conductivity or Seebeck coefficient. Those are of the holes alone, and count the undoped crystal's own among them.", "The values without an axis are for grains of all orientations side by side.", "While one sign of carrier conducts, the coefficient depends on how the relaxation time changes with energy, and not on its length. The second set of values has scattering in proportion to the density of states, which in doped crystals missed measurements by more, nearly always falling short, and sometimes had the wrong sign.", "The highest power factor is sought among the dopings of 10¹⁷ to 10²¹ per cm³ that give the coefficient the carriers' own sign, and leave the Fermi level within 0.5 eV of the gap.", "Doping only moves the Fermi level in the static crystal's bands, which is crude at 10²¹ per cm³. Phonon drag and polarons are left out, and whether the crystal can be so doped or so heated isn't calculated.", "The remaining notes are on the crystal's structure and ground state.", "Without spin–orbit coupling, the gap in r²SCAN+rVV10 of a compound of Pb, Bi or Po can be far wider than the real one, as it is in PbTe and Bi₂Te₃.", "With spin–orbit coupling a gap in r²SCAN+rVV10 is usually too narrow, so it needn't be nearer the real one than the gap without."], "caution": "Some of these results are doubtful; see the notes after them.", "structure": {"cell": {"a": 4.716, "c": 16.418}, "sites": [["Ca", "4c", 0, 0.5, 0], ["Ca", "4e", 0, 0, 0.1631], ["Bi", "4e", 0, 0, 0.3594], ["O", "2a", 0, 0, 0]], "relaxed_in": "r²SCAN+rVV10", "starting_structure": "a calculated one from the Materials Project"}, "values": {"net_doping_per_cm3": [1e+18, 1e+19, 1e+20, 1e+21], "seebeck_coefficient_microvolt_per_K": {"300 K": [379, 195, 63, null], "600 K": [477, 284, 119, null], "900 K": [344, 339, 163, null]}, "seebeck_coefficient_with_scattering_by_density_of_states_microvolt_per_K": {"300 K": [307, 138, 30, null], "600 K": [409, 220, 66, null], "900 K": [245, 269, 99, null]}, "seebeck_coefficient_by_axis_microvolt_per_K": {"a": {"300 K": [374, 192, 63, null], "600 K": [474, 283, 119, null], "900 K": [315, 337, 164, null]}, "c": {"300 K": [394, 203, 64, null], "600 K": [484, 289, 119, null], "900 K": [448, 342, 162, null]}}, "conductivity_over_relaxation_time_1e18_per_ohm_m_s": {"300 K": [0.099, 0.97, 8.3, null], "600 K": [0.089, 0.88, 7.8, null], "900 K": [0.11, 0.8, 7.2, null]}, "conductivity_over_relaxation_time_by_axis_1e18_per_ohm_m_s": {"a": {"300 K": [0.12, 1.1, 9.2, null], "600 K": [0.1, 0.99, 8.7, null], "900 K": [0.13, 0.9, 8.1, null]}, "c": {"300 K": [0.067, 0.69, 6.3, null], "600 K": [0.065, 0.65, 5.9, null], "900 K": [0.077, 0.59, 5.5, null]}}, "undoped_seebeck_coefficient_microvolt_per_K": {"300 K": null, "600 K": -1, "900 K": 10}, "undoped_seebeck_coefficient_with_scattering_by_density_of_states_microvolt_per_K": {"300 K": -229, "600 K": -129, "900 K": -73}, "undoped_seebeck_coefficient_by_axis_microvolt_per_K": {"a": {"300 K": -157, "600 K": -72, "900 K": -43}, "c": {"300 K": 604, "600 K": 358, "900 K": 269}}, "undoped_conductivity_over_relaxation_time_1e18_per_ohm_m_s": {"300 K": 3.3e-06, "600 K": 0.0054, "900 K": 0.082}, "undoped_conductivity_over_relaxation_time_by_axis_1e18_per_ohm_m_s": {"a": {"300 K": 4.2e-06, "600 K": 0.0068, "900 K": 0.1}, "c": {"300 K": 1.5e-06, "600 K": 0.0026, "900 K": 0.042}}, "undoped_carriers_of_each_sign_per_cm3": {"300 K": 16000000000000.0, "600 K": 2.9e+16, "900 K": 5.1e+17}, "fermi_level_below_the_valence_band_top_eV": {"300 K": [-0.04, 0.03, 0.17, null], "600 K": [-0.15, -0.02, 0.15, null], "900 K": [-0.27, -0.1, 0.12, null]}, "conductivity_mass_in_electron_masses": {"300 K": [0.28, 0.29, 0.34, null], "600 K": [0.32, 0.32, 0.36, null], "900 K": [0.35, 0.36, 0.39, null]}, "seebeck_mass_in_electron_masses": {"300 K": [0.41, 0.43, 0.46, null], "600 K": [0.44, 0.45, 0.48, null], "900 K": [0.47, 0.47, 0.5, null]}, "highest_power_factor_over_relaxation_time_1e10_W_per_m_K2_s": {"300 K": 4.1, "600 K": 11, "900 K": 19}, "doping_at_that_power_factor_per_cm3": {"300 K": 3e+19, "600 K": 8e+19, "900 K": 1e+20}, "seebeck_coefficient_at_that_power_factor_microvolt_per_K": {"300 K": 129, "600 K": 134, "900 K": 141}, "gap_of_these_bands_eV": 0.65}, "ground_state": {"method": "r²SCAN+rVV10", "program": "dft", "energy_above_hull_meV_per_atom": 0, "magnetic_order": "none"}, "notes_on_the_results": {"notes": ["The undoped crystal's own electrons and holes change the coefficient by 10 μV/K or more up to 10¹⁸ per cm³ at 900 K, and the second set's often at heavier doping and lower temperature too. Those values hang on the gap, and on giving electrons and holes the same relaxation time. r²SCAN usually makes a gap too narrow. HSE06 gives these bands a gap of 0.87 eV.", "The bands have a gap of 0.65 eV, against a gap of 1.17 eV without spin–orbit coupling.", "Within 0.3 eV of their top, the valence bands have maxima at Γ (one valley) and at Γ (one valley, 0.02 eV lower).", "The sums count the calculated bands' states within 1.2 eV of the band edges, with BoltzTraP2's limit on the Fermi function's argument (fd._FD_XMAX) set to 60. For the second set, our script finds the mean squared velocity at each energy in bins of 0.005 meV, on up to eight randomly shifted k-meshes.", "BoltzTraP2 interpolated the bands from 264 k-points that symmetry leaves distinct, and misses further points near the edges by about 1 meV. The crystal's lattice planes lie up to 8.2 Å apart, so each k-point near a band edge was put on a line of 12 across the zone, at right angles to those planes. As a check, the sums were repeated with lines of half as many, and with a Fourier series that is smoother from one line to the next, each time with other random shifts. That changes the given tables of Seebeck coefficients and conductivities by 4% or less, with a coefficient's size taken as at least 86 μV/K and at most 500. Any that it changes by over 5%, or doesn't give, is null, as is an axis's coefficient wherever its conductivity is. So is any mass or power factor that rests on one, or itself changes by over 10%, or whose best doping isn't settled.", "The undoped values hang on the gap, and the coefficient above all on the assumption that electrons and holes have the same relaxation time. At 900 K the two sets disagree even in its sign, so the bands alone don't settle it. At 300 and 600 K they hold only for a perfect crystal, since a real one's defects can outnumber so few carriers.", "A Seebeck coefficient is also null where the Fermi level would lie over 0.5 eV beyond the gap, which wasn't calculated."]}, "run_times": {"this_property": ["r²SCAN single point, 2 runs (7 atoms): 7 s (75 k-points) and 9 s (243 k-points) on 4 vCPUs (Intel Xeon).", "r²SCAN single point with band energies, 3 runs (7 atoms, 75 k-points): from 6 s (bands at 6 k-points) to 10 s (bands at 39 k-points) on 4 vCPUs (Intel Xeon), summing to 23 s.", "r²SCAN+SOC single point with band energies, 4 runs (7 atoms, 75 k-points): from 12 s (bands at 30 k-points) to 32 s (bands at 48 k-points) on 16 vCPUs, summing to 73 s.", "r²SCAN+SOC single point with band energies (7 atoms, 75 k-points, bands at 150 k-points): 3.4 min on 4 vCPUs (Intel Xeon).", "BoltzTraP2, band interpolation and Boltzmann transport, 3 runs (7 atoms, 9 bands): from 18 s (264 irreducible k-points) to 23 s (220 irreducible k-points) on 4 vCPUs (Intel Xeon), summing to 62 s.", "BoltzTraP2, band interpolation and search for valleys (7 atoms, 9 bands, 120 irreducible k-points): 8 s on 4 vCPUs (AMD EPYC).", "Together these used 40 vCPU-minutes."]}}